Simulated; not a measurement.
{"formula": "SiO2", "space_group": "P3_221", "property": "point defect", "of": {"defect": "Y on Si's site"}, "method": {"name": "r²SCAN supercell at one k-point, searched from several starting structures in PBEsol, corrected for its size, and set against HSE06's band edges", "program": "VASP 6.6.1, with our DFT code for the band edges and the permittivity, and pydefect 0.10.1 for the correction", "known_error": "This sort of defect wasn't checked systematically, but donors' levels deeper than 0.1 eV were 0.4 eV from measured ones on average, and anion vacancies' 0.6 eV; formation energies were 0.5 eV off for Schottky and Frenkel pairs, nearly all in halides, and a like calculation of neutral oxygen vacancies was 0.8 eV off."}, "notes": ["Charges from +3 to −1 were calculated, in a supercell of 72 atoms whose images lie 9.8 Å apart. There, at one mean-value k-point, away from Γ, VASP relaxed 30 defect structures with PBEsol, and then, with r²SCAN, the best at each charge that the defect held. A relaxation stops, often at its first step in the second functional, once it is predicted to gain under 4 meV more in the first or 8 meV in the second, and that gain is counted. One that runs out of steps may have up to 50 meV left. The size correction (after Kumagai and Oba) uses a static permittivity of 4.4 to 4.6 by axis.", "The remaining notes are on the crystal's structure and ground state.", "The gap in r²SCAN is typically 20 to 30% too narrow, by our tests."], "caution": "Some of these results are doubtful; see the notes after them.", "structure": {"cell": {"a": 4.923, "c": 5.418}, "sites": [["Si", "3a", 0.4693, 0, "2/3"], ["O", "6c", 0.1448, 0.7315, 0.5483]], "relaxed_in": "r²SCAN", "starting_structure": "a measured one from the Crystallography Open Database"}, "values": {"stable_charges": null, "transition_levels": null, "formation_energy_with_fermi_level_at_valence_band_top_eV": null, "formation_energy_with_fermi_level_in_mid_gap_eV": null}, "ground_state": {"method": "r²SCAN", "program": "our DFT code", "energy_above_hull_meV_per_atom": 0, "magnetic_order": "none"}, "notes_on_the_results": {"notes": ["The band edges are HSE06's, by our DFT code, 7.8 eV apart. Aligned by the mean electrostatic potential, HSE06's valence-band top lies 0.88 eV below r²SCAN's, and its conduction-band bottom 0.30 eV above r²SCAN's, whose gap is 6.60 eV with the supercell's settings. Unless it is said below, a deep level stays put while those edges move, so its depth changes by that edge's shift.", "The defect's levels aren't settled, since at a charge of +3, +2 and +1 the whole cell rearranged. Started from the same rearrangement, the perfect supercell gains nothing that matters in PBEsol, so the rearrangement is the defect's own, and reaches too far for this cell.", "The study goes on without counting those runs of the defect, so none of the numbers below is settled. As the Fermi level rises through the gap, the defect's charge goes from +3 to +1, then 0, then −1. (+3/+1) lies 0.23 eV above the valence-band top and 7.55 eV below the conduction-band bottom. It takes more than one electron at once (negative U), and there the charge +2 lies 0.19 eV higher. (+1/0) isn't settled: it comes out 0.32 eV above the valence-band top and 7.46 eV below the conduction-band bottom, but would move towards the trapped hole's level by as much as that one is too deep. The crossing (+1/−1) doesn't depend on that, and lies 1.55 eV above the valence-band top. (0/−1) lies 2.79 eV above the valence-band top and 4.99 eV below the conduction-band bottom: its hole traps itself on a single O (one with 1 Si and 1 Y neighbours). That comes from the closed shell's own orbital, counted from the band edge, which avoids the self-interaction that spreads such a carrier. This level moves with that edge, so HSE06's shift is no part of its depth. A missing state could only deepen the acceptor level.", "At a charge of −1, it has 4 O at 2.08 Å, where Si had 4 O at 1.61 Å. At a charge of +1, it has 3 O at 2.01 to 2.33 Å, where Si had 4 O at 1.61 Å (of which 1 O is now 2.61 Å away), and lies 1.6 Å off the site, and 2 O atoms have moved 1.0 to 1.1 Å off their sites, and two O have formed a bond of 1.50 Å. At a charge of +3, it has 5 O at 2.04 to 2.41 Å, where Si had 4 O at 1.61 Å (of which 1 O is now 2.84 Å away), and lies 2.0 Å off the site, and one O atom has moved 1.4 Å off its site, and two O have formed a bond of 1.46 Å. At a charge of 0 the defect has the trapped hole. 89% of its orbital is on one O. The O's bond to Si, of 1.57 Å, lengthens by 0.08 Å, and its bond to Y, of 2.10 Å, lengthens by 0.54 Å. The angle between those two bonds opens from 123° to 136°.", "Formation energy, not settled: 2.74 eV with the Fermi level in mid-gap (3.05 eV at the valence-band top and −1.15 eV at the conduction-band bottom), under the conditions of growth that favour the defect most, with chemical potentials, counted from the elements at 0 K, of −8.57 eV for Y and −6.86 eV for Si, in equilibrium with O₂ gas at 1000 K and 1 bar and solid Y₂Si₂O₇ from the Materials Project. Where the energy is below zero, the defect would form until it had moved the Fermi level.", "At a charge of 0 the defect can capture an electron from the conduction-band bottom, which frees 4.99 eV. Its luminescence isn't settled, since its levels aren't, so these numbers are only for information. The atoms then move, by 10.6 amu^½ Å in mass-weighted distance, and give 2.40 eV to phonons, so the emission peaks at 2.59 eV. Of that relaxation, 0.44 eV is the correction for the cell's size, mostly for the ions' polarisation beyond it. The motion and its forces are only those within the cell. By the forces that set off that motion, the phonons' mean energy is 61 meV, and so the Huang–Rhys factor is 39. That makes the band 0.90 eV wide at half its height in the cold, and 0.99 eV at 300 K. The two states' parabolas cross 0.70 eV up, which is the classical barrier to capture without light. Any error in HSE06's gap passes into these energies.", "At a charge of +3, +2 and +1 at least one starting structure didn't settle, or rearranged the whole cell, and is left out. That near the valence-band top, and at so high a charge, (+3/+1) may not lie in the gap at all, given the error of the correction for the cell's size.", "These further numbers aren't settled. States at a charge of +2 and +1 aren't counted, since the whole cell rearranged. If they are counted, then by r²SCAN's own states, at +3, +2, +1, 0 and −1, without the trapped one, (+2/+1) lies 0.92 eV above the valence-band top, and the uncounted state at a charge of +1 misses being stable by 0.07 eV.", "At a charge of +3 it has moved so far that it is really an interstitial beside a vacancy. This Y has no valence electron left to give once the defect's charge is −1, so at +1 and +3 the further holes are on the host's atoms. Only the nearest neighbours are listed, so longer bonds may be left out.", "No functional gave this defect settled charges or levels, so there are none to compare."]}, "run_times": {"this_property": ["Our DFT code, r²SCAN single point (9 atoms, 5×5×5 k-mesh): 3 s on 4 vCPUs (AMD EPYC).", "Our DFT code, HSE06 single point with band energies (9 atoms, 4×4×4 k-mesh, bands at 3 k-points): 11 s on 16 vCPUs (AMD EPYC).", "Our DFT code, r²SCAN single point with band energies (9 atoms, 180 k-points, bands at 4 k-points): 4 s on 4 vCPUs (AMD EPYC).", "Our DFT code, r²SCAN DFPT Γ-point phonons, permittivity and Born charges with their ground state (9 atoms, 5×5×5 k-mesh, further k-points of its own for the field's response): 11 s on 16 vCPUs (AMD EPYC).", "pydefect, finite-size charge corrections, 38 runs: 2 to 4 s each on 4 vCPUs, summing to 98 s.", "Its runs, timed or not, include those on the perfect crystal, and any on an element, but not those behind its hull of competing phases."]}}